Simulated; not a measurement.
{"property": "binding of a point defect to a dislocation", "host": "CdTe", "host_structure": "zinc-blende", "dislocation": "Frank partial of interstitial type", "burgers_vector": "1/3⟨111⟩, 3.79 Å long", "line": "⟨110⟩", "fault_plane": "{111}", "core": "Cd core", "form": "a bonding that the learned potential proposed", "defect": "Li in place of Cd", "series": ["Substitutes for Cd, and its vacancy, at the Frank partial of interstitial type (Cd core) in CdTe, by defect", "Li in place of Cd at the dislocations of CdTe, by dislocation"], "definition": "The defect's energy in the perfect crystal less that at its best place found at the core, each over the same cell without it, so that a positive value means attraction. The defect is defined by the atoms added and removed, and may take any shape. The main value has the Fermi level 65% of the way up each method's own gap, which is about as near to the middle as the clean cores stay neutral in HSE06, and on each side the charge that HSE06 makes stable there, among those found. The cores' own bands keep their filling.", "cell": "A periodic cell of 624 atoms, 18.5 Å long along the line, has two straight dislocations of opposite sign, joined by a ribbon of extrinsic stacking fault. Each lies 24 Å from the nearest other, and the cell was strained to cancel its mean stress, except along the line. The two cores are chemically unlike, and can carry opposite charges, which shifts each one's electrostatic potential. One dislocation takes the defect.", "method": "Plane-wave PAW DFT in our DFT code, at 0 K, with no vibrations or spin–orbit coupling. Every run has a cutoff of 330 eV (the middle of its fade, and below the program's default for many elements), with our DFT code's larger frozen core for Cd and Te, and Gaussian smearing of 0.01 eV. r²SCAN relaxed the structures, at its own lattice. The values in HSE06 and a dielectric-dependent r²SCAN hybrid (13.3% exact exchange, which is 1/ε∞ in r²SCAN) are single points on those. Each supercell's energy follows our DFT code's search for lower electronic states, magnetic ones included. The reference is a perfect supercell of 576 atoms with the same length along the line. Forces are under 0.02 eV/Å, at the k-point (¼, ¼, ¼). Charged cells have Kumagai and Oba's correction, with r²SCAN's static permittivity (a mean of 10.7), and the two cells are aligned by the potential at the atoms farthest from the cores. A charge counts only where our own test finds its carriers bound to the defect, and not spread through the cell or along a core. A carrier that only a hybrid's own relaxation would trap is missed.", "search": "At the core the learned potential PET-MAD made 64 relaxations, from unlike sites and from random leaps. At each charge of the main search another learned potential relaxed 44 starts. DFT relaxed 42 structures: the lowest of those and some sites picked for their strain or bonding, and at other charges its own lowest and some with a bond opened. The perfect crystal was searched likewise, with 5 in DFT.", "known_errors": "This kind of calculation missed its small check against measurements. In Si, r²SCAN binds neutral O 44% and neutral B 90% more strongly than measured, and neutral Au 53% more weakly, though measurements average over sites. A weaker check of sites, mostly against images of nitride alloys, passed with 9 of 10: in eight cases in GaN, AlN and diamond (four from one experiment) r²SCAN puts the solute on the observed side of the core, as its size alone would, and in GaN it picks the dislocation that gathers more Al, but not the one that gathers more Mg. Binding energies in other hosts, and the charge levels, are unchecked. In 15 repeats, a cell with 1.8 times the atoms changed r²SCAN's binding by 0.025 eV (3%) on average, and by up to 0.08 eV (20%) for a charged dopant in GaAs. In 5, a longer line changed it by 0.016 eV (1%) on average. In 29 random cases, two searches from different seeds, one twice as wide and neither with exchanges of atoms, gave main values within 0.05 eV in 25. For a vacancy and an interstitial in SiC they differed by 0.6 and 0.7 eV (19 and 66%). In 6 cases the energy at some charge differed by over 0.1 eV, so the other charges and the levels are less sure. On 67 bindings in 14 semiconductors, r²SCAN in VASP differed by 0.024 eV (2%) on average, and at most by 0.18 eV (43%), for Cu in InP. That leaves out five in which VASP ended in another spin state, and those in which it gave no value. In 58 tests of r²SCAN, PBEsol and RPBE on small cells, these settings gave forces within 0.5% of those at 600 eV with the default cores.", "doubts": ["A charged defect's binding here includes the electrostatic potential of a charged line, which depends on the distance to the other core, and in a real crystal on its screening.", "Some of these results are doubtful; see the notes after them."], "charge": {"at_the_core": 1, "in_the_perfect_crystal": -1}, "binding_energy_eV": {"r²SCAN": 0.79, "HSE06": 0.94, "dielectric-dependent r²SCAN hybrid": 0.68}, "agreement": "All find attraction. They span 0.26 eV, or 32% of their mean size.", "by_charge": {"+3": {"r²SCAN at the core": "3 Te + 1 Cd at 2.70–3.31 Å, 0.0 μB, but not stable while the clean core is neutral, so the core itself may hold these carriers", "r²SCAN in the perfect crystal": "not calculated"}, "+2": {"r²SCAN at the core": "4 Te at 2.68–3.23 Å, 1.0 μB, but not stable while the clean core is neutral, so the core itself may hold these carriers", "r²SCAN in the perfect crystal": "not calculated"}, "+1": {"r²SCAN at the core": "4 Te + 3 Cd at 2.77–3.28 Å, 0.0 μB", "r²SCAN in the perfect crystal": "leaves holes in a band"}, "0": {"r²SCAN at the core": "4 Te + 3 Cd at 2.78–3.40 Å, 1.0 μB", "r²SCAN in the perfect crystal": "leaves holes in a band"}, "−1": {"r²SCAN at the core": "4 Te + 1 Cd at 2.84–3.33 Å, 0.0 μB", "r²SCAN in the perfect crystal": "4 Te at 2.75 Å, 0.0 μB", "binding_eV": {"r²SCAN": 0.34, "HSE06": 0.37}}}, "charge_levels": {"about": "Transitions between the charges that count, in eV above the perfect crystal's valence edge, so with no shallow, hydrogen-like ones. HSE06 has only the charges that r²SCAN makes stable, or nearly so, in or near its gap, at the core or in the crystal. The core's are given only within the window in which the clean core stays neutral, as judged by the clean array's bands and by opening or forming a bond to trap two carriers, with like trials of one.", "r²SCAN": {"crystal's_gap": 1.17, "in_the_perfect_crystal": "none found", "window": [0.67, 1.15], "at_the_core": {"+1/−1": 0.98}, "binding_eV_with_the_Fermi_level_at_the_window's_ends": [0.97, 0.34]}, "HSE06": {"crystal's_gap": 1.52, "in_the_perfect_crystal": "none found", "window": [0.93, 1.49], "at_the_core": {"+1/−1": 1.27}, "binding_eV_with_the_Fermi_level_at_the_window's_ends": [1.05, 0.37]}}, "by_place": {"about": "r²SCAN's binding at each unlike place that it relaxed, with the charge −1 there and in the perfect crystal. It leaves out 1 where the defect didn't hold that charge or the other dislocation changed, which may be lower.", "columns": ["x from the core's middle (Å)", "y", "the clean site's volume (% over the crystal's)", "nearest atoms", "binding (eV)"], "rows": [[-3.1, -0.4, 1.8, "4 Te + 1 Cd at 2.84–3.33 Å", 0.34], [-0.9, 4.3, -3.9, "4 Te at 2.72–2.87 Å", 0.19], [-1.7, -4.6, 5.4, "4 Te at 2.81–2.96 Å", 0.15], [-11.4, -11.7, 0.2, "4 Te at 2.75 Å", 0.01, "between the dislocations"], [1.1, -1.4, -5.1, "4 Te + 3 Cd at 2.80–3.49 Å", -0.15], [0.0, -1.5, -5.1, "3 Te + 1 Cd at 2.68–3.31 Å", -0.15], [3.8, -2.2, -6.7, "4 Te at 2.67–2.70 Å", -0.22]]}, "structures_in_r²SCAN": {"about": "Of the main states. Atoms are given in Å from the guest, with z along the line, and at the core y normal to {111}. The crystal's nearest neighbours are 2.84 Å apart. A Löwdin charge depends on its basis, and suits only a comparison of the two places.", "clean_core": {"period_ang": 4.64, "in_9.27_ang_of_line": {"rings_of_3_4_5_or_7_atoms": {"5": 2, "7": 4}, "atoms_without_their_four_usual_neighbours": {"Cd bonded to 1 Cd and 2 Te": 4}}, "shortest_and_longest_bonds_ang": {"Cd–Te": [2.79, 2.97], "Cd–Cd": [2.66, 2.66]}, "least_and_greatest_bond_angle_deg": [76, 154]}, "at_the_core": {"ang_from_the_core's_middle": 1.8, "side": "the extra half-plane's (compressed)", "clean_site's_Voronoi_volume_percent_over_the_crystal's": -5.1, "clean_site's_neighbours": {"Cd": 1, "Te": 2}, "electron's_potential_energy_at_the_clean_site_over_the_far_atoms'_eV": 0.15, "nearest_atoms": "4 Te + 3 Cd at 2.77–3.28 Å", "ang_off_its_site": 1.97, "host_atoms_that_moved_over_0.3_bonds": 2, "Lowdin_charge_e": 0.58, "moment_added_to_the_cell_muB": 0.0, "charge_correction_eV": 0.06, "atoms": ["Li 0.00 0.00 0.00", "Te 1.11 -1.32 2.17", "Te -2.79 -0.18 -0.05", "Cd 2.85 -0.85 0.00", "Te 1.24 -1.40 -2.37", "Te 2.36 1.95 -0.08", "Cd -0.15 2.76 -1.49", "Cd -0.63 0.72 -3.14", "Cd -2.89 -3.10 0.00", "Cd -4.09 0.93 2.26", "Cd 1.12 -4.10 2.21", "Cd -4.16 0.91 -2.33", "Cd 1.08 -4.21 -2.41"]}, "in_the_perfect_crystal": {"nearest_atoms": "4 Te at 2.75 Å", "ang_off_its_site": 0.01, "host_atoms_that_moved_over_0.3_bonds": 0, "Lowdin_charge_e": 0.58, "moment_added_to_the_cell_muB": 0.0, "charge_correction_eV": 0.06, "atoms": ["Li 0.00 0.00 0.00", "Te 1.29 -0.92 -2.24", "Te -2.59 -0.92 0.00", "Te 0.00 2.75 0.00", "Te 1.29 -0.92 2.25", "Cd 2.61 3.76 0.00", "Cd 3.95 -0.03 -2.32", "Cd -1.30 3.76 2.26", "Cd -2.68 -3.71 0.00", "Cd 3.94 -0.03 2.33", "Cd -1.30 3.77 -2.26", "Cd -3.99 -0.03 -2.26", "Cd -3.99 -0.03 2.26", "Cd 1.34 -3.72 -2.32", "Cd 0.04 -0.03 -4.58", "Cd 0.04 -0.03 4.59", "Cd 1.34 -3.71 2.33"]}}, "notes_on_the_results": {"doubts": ["Atoms over two bonds from the defect moved by up to 2.5 Å, so the core has shifted or been rebuilt, and the value holds for one defect in each 19 Å of line."]}, "run_times": ["r²SCAN relaxation of the host alone in the dipole's cell, with a search for lower electronic states, in our DFT code (624 atoms): 90 s on one H100.", "a search of a defect's sites and shapes, with the learned potential PET-MAD, 2 runs (576 to 624 atoms): 124 to 423 s each on 16 vCPUs (AMD EPYC 9755, Intel Xeon).", "r²SCAN relaxation of the defect in the dipole's cell, with a search for lower electronic states, in our DFT code, 42 runs (624 atoms): 91 to 488 s each on one H100.", "relaxations with a learned potential, and not DFT, 8 runs (576 to 624 atoms): 3 to 20 s each on one shared H100.", "r²SCAN relaxation of the host after the guest has left, in the dipole's cell, with a search for lower electronic states, in our DFT code, 10 runs (624 atoms): 104 to 178 s each on one H100.", "HSE06 single point of the defect in the dipole's cell, with a search for lower electronic states, in our DFT code, 4 runs (624 atoms): 213 to 217 s each on one H100.", "HSE06 single point of the host alone in the dipole's cell, with a search for lower electronic states, in our DFT code (624 atoms): 216 s on one H100.", "r²SCAN relaxation of carriers that the clean core traps, in the dipole's cell, with a search for lower electronic states, in our DFT code, 7 runs (624 atoms): 167 to 563 s each on one H100.", "HSE06 single point of carriers that the clean core traps, in the dipole's cell, with a search for lower electronic states, in our DFT code, 2 runs (624 atoms): 215 to 216 s each on one H100.", "dielectric-dependent r²SCAN hybrid single point of the defect in the dipole's cell, with a search for lower electronic states, in our DFT code (624 atoms): 323 s on one H100.", "dielectric-dependent r²SCAN hybrid single point of the host alone in the dipole's cell, with a search for lower electronic states, in our DFT code (624 atoms): 301 s on one H100.", "r²SCAN relaxation of the host alone in the perfect supercell, with a search for lower electronic states, in our DFT code (576 atoms): 61 s on one H100.", "r²SCAN relaxation of the defect in the perfect supercell, with a search for lower electronic states, in our DFT code, 5 runs (576 atoms): 70 to 87 s each on one H100.", "HSE06 single point of the defect in the perfect supercell, with a search for lower electronic states, in our DFT code (576 atoms): 179 s on one H100.", "HSE06 single point of the host alone in the perfect supercell, with a search for lower electronic states, in our DFT code (576 atoms): 135 s on one H200.", "dielectric-dependent r²SCAN hybrid single point of the defect in the perfect supercell, with a search for lower electronic states, in our DFT code (576 atoms): 237 s on one H100.", "dielectric-dependent r²SCAN hybrid single point of the host alone in the perfect supercell, with a search for lower electronic states, in our DFT code (576 atoms): 201 s on one H200."]}